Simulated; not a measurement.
{"formula": "AgAuAl2Te4", "space_group": "I-4", "property": "band gap", "method": {"name": "HSE06, without phonons or spin–orbit coupling, but for the values that name the coupling", "program": "dft", "known_error": "In our tests on 80 compounds of Cu or Ag, HSE06 missed the measured gap by 0.35 eV on average, and was usually too narrow."}, "notes": ["The change that spin–orbit coupling makes to the gap is from HSE06 made self-consistent with it."], "values": {"band_gap_eV": 1.61, "gap_type": "direct", "valence_top_at": "Γ", "conduction_bottom_at": "Γ", "least_direct_gap_eV": 1.61, "band_gap_with_spin_orbit_eV": 1.42, "least_direct_gap_with_spin_orbit_eV": 1.42}, "structure": {"cell": {"a": 6.285, "c": 12.105}, "sites": [["Ag", "2a", 0, 0, 0], ["Au", "2c", 0, 0.5, 0.25], ["Al", "2b", 0, 0, 0.5], ["Al", "2d", 0, 0.5, 0.75], ["Te", "8g", 0.2333, 0.2481, 0.6259]], "relaxed_in": "r²SCAN+rVV10", "starting_structure": "a calculated one from the Open Quantum Materials Database"}, "ground_state": {"method": "r²SCAN+rVV10", "program": "dft", "energy_above_hull_meV_per_atom": 26, "band_gap_eV": 1.18, "band_gap_with_spin_orbit_eV": 1.04, "magnetic_order": "none"}, "run_times": {"this_property": ["HSE06 single point with band energies, 2 runs (8 atoms): 19 s (16 k-points, bands at 1 k-point) and 32 s (75 k-points, bands at 2 k-points) on 16 vCPUs (AMD EPYC).", "HSE06+SOC single point with band energies (8 atoms, 16 k-points, bands at 1 k-point): 1.9 min on 16 vCPUs (AMD EPYC).", "Together these used 45 vCPU-minutes."]}}